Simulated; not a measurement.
{"film": "amorphous In–Ga–Sn oxide (In:Ga:Sn = 4:1:1)", "defect": "an oxygen vacancy", "series": "Oxygen vacancies in amorphous In–Ga–Sn oxide (In:Ga:Sn = 4:1:1), from site to site", "method": "Plane-wave PAW DFT in our DFT code, at the one k-point (¼, ¼, ¼) and at the film's own fixed lattice. r²SCAN found the structures, with the middle of a smooth cutoff at 330 eV in the searches and then at 540 eV. HSE06, DD-PBE0 and HISS are single points at those structures, at 510 eV. DD-PBE0 has 1/ε∞ = 0.254 of exact exchange, by the film's calculated ε∞, and HISS is a double range-separated hybrid. An even number of electrons was relaxed without spin, and then tested for a lower magnetic state in r²SCAN, but in the hybrids only at saddles with a narrow gap. \"HSE06, relaxed\" is no single point, but has each structure converged again in HSE06. At each charge DFT relaxed starting structures about the site, and for a full shell that stayed there a learned potential proposed more. The lowest form at the site was taken, which needn't be the lowest in the cell. Where hops were searched, it then settled, step by step, into any lower minimum that it reaches with its electrons kept, either over less than 0.2 eV or, if that minimum is no hop away, by a way no higher than its lowest hop. Values are for the settled form unless they say otherwise. A vacancy lies at that O site of the perfect film which is left over when all O are matched to those by the least movement, so it can move while trapped electrons stay on some of the same metals. An ionised one often settles at another site, and its main level then includes that move. Annealing, which wasn't done, would let an ionised one find lower sites and the glass close up further about it, and so raise its levels. Where no other start held two electrons, some moved metals or an O by 1 to 3 Å to make room for them, and how fast such a form arises is unknown. A formation energy has the Fermi level at the conduction edge, counts O from ½O₂ and H from ½H₂ at rest, and has Kumagai and Oba's correction for a charge's images. A level (q/q′) is the Fermi level at which those charges tie. Levels are counted from the same method's conduction edge in the perfect cell, with its atoms at rest, so a negative one is in the gap and a positive one in the band. That edge is at Γ, from a 2×2×2 mesh. Electrons that spread over more than a quarter of the atoms are the band's, and give no value. Atoms' shares and charges, lengths and harmonic wavenumbers are r²SCAN's. A free energy adds the ideal gas and three modes for each atom that comes or goes, and no other change in the film's vibrations or edges. To see whether the glass itself had relaxed, each full shell's form was undone, with any missing O put back in the best of up to 25 holes. A form one hop away wasn't, and may include such a gain. It's the end of one of the lowest few hops, and others may end lower. A metal counts as bonded to O and to H within 2.65 and 2.45 Å for In, 2.35 and 2.2 Å for Ga and 2.6 and 2.35 Å for Sn. A bond to O is broken or made if it passes that by 0.15 Å on both sides. Coordinates are in Å from the O, the vacant site, the H or the middle of two H.", "film's_making": "The film is modelled by 6 cubic and periodic cells of 155 atoms, with no surface and no hydrogen of their own. They're fully oxidised (In at +3, Ga at +3, Sn at +4), so no cation dopes them, and they have no carriers. A learned potential cooled each from a melt, at 30 K/ps from 1,900 to 700 K, at no pressure. Its cations began mixed at random, and cells so small can't show whether they would separate. r²SCAN relaxed the cells to zero pressure, though a cube keeps a shear stress, mostly of 1 to 2 GPa, and aged them: it put a vacancy (neutral, and +2) or a proton at each O, or a hydride beside each metal atom, relaxed, undid that and relaxed again, and kept forms that were over 0.04 eV lower with no O–O or metal–metal bond. A wider search can still find lower ones. A sputtered or ALD film isn't made so, and its structure may differ.", "known_errors": "A random sample of defects was repeated, across some tens of amorphous oxides of In or Sn with various other cations. At the same structures, 34 r²SCAN levels differed in VASP by 0.03 eV, and 70 formation energies by 0.05 (root mean squares; 2 and 4% of the gap). From each method's conduction edge, 136 levels lay on average 0.53 eV higher in r²SCAN than in the RPA with G₀W₀'s edge, and 0.38 higher in HSE06 (20 and 14% of G₀W₀'s gap). DD-PBE0's and HISS's differed from the RPA's by 2 and 4% of it (root mean squares), though their gaps are 19 and 23% wider. None of those was a one-electron level, or that of a hydroxyl's own search. The following tests are of the same methods in amorphous In–Ga–Zn oxides, and not in this film. At 34 sites r²SCAN's search was repeated with twice the effort and another seed. Of their 60 forms, 49 kept their energy within 0.05 eV. Seven came out lower, by up to 0.4 eV (about 30% of r²SCAN's gap), and four higher, by up to 0.75. Forms in five compositions were relaxed again in cells eight times as large, in r²SCAN at the lower cutoff and with no new search. Some bare vacancies then gave their electrons to the band, and fell by 0.4 to 1.5 eV (30% of r²SCAN's gap or more), so the small cell can hold forms that a film wouldn't. They were all three neutral ones whose filled level lay within 0.3 eV of the conduction edge, three of 13 from there to 0.7, and seven of nine at +1 within 0.6, but none of 13 deeper forms. With electrons kept at the defect, 39 levels moved by 0.05 eV (root mean square; 4% of that gap), and 81 formation energies by 0.06, but 20 others, in which more than five atoms move over 0.5 Å, by 0.18 (15%). Where the ionised vacancy barely stays at its site, how far it settles depends on the search. ", "lab_check": "Nothing that this method gives for defects in this film has been checked against measurements. Against six measured amorphous oxides with Sn or Mg, HSE06's gaps were on average 31% too narrow, and HISS's and DD-PBE0's 12 and 15% off (root mean squares). What follows is of the same method in oxides of In, Ga and Zn alone. We found no measured thermodynamic level or formation energy of this defect in an amorphous film, so those and their trends with composition are unchecked. In crystalline ZnO, each method makes the vacancy deep, with no stable +1 charge, as is observed. Its filled level's depth there was 32% (1.0 eV) less than its absorption peak's energy in HSE06, which misses our bar of 0.8 eV, and 9 to 11% less in DD-PBE0 and HISS. With no bar set, 53 neutral vacancies' filled levels in amorphous InGaZnO₄ were compared with the mean optical depths of states in two sorts of transistor, which were put down to vacancies only by comparison with DFT. On average HSE06's were 17 and 31% too shallow, DD-PBE0's 36 and 13% too deep, and HISS's within 15%. HSE06's gap of amorphous InGaZnO₄ is 21% under measured ones, and DD-PBE0's and HISS's are 8 to 9% over.", "cell": {"atoms": "In40 Ga10 Sn10 O95", "side_Å": 12.67, "film's_density_g/cm³": 6.61}, "site": "cell 4, site 70 (In3), an O that was chosen at random, apart from its cell's others", "that_O_in_the_perfect_film": {"its_metals_(and_how_many_O_each_has)": "In at 2.10 Å (6 O), In at 2.12 Å (6 O), In at 2.20 Å (6 O)", "Bader_charge_e": -1.31, "electron's_potential_energy_over_the_mean_at_O_eV": 0.64, "atoms_within_3.5_Å_xyz": "O 0.00 0.00 0.00; In -1.11 -1.24 1.28; In 1.99 0.40 -0.62; In -1.56 0.49 -1.47; In 1.16 0.68 2.57; O -2.83 -0.75 -0.04; O -0.52 -2.89 -0.22; O -1.11 0.38 2.72; O 0.99 -1.71 2.25; O -2.08 2.18 -0.35; O 1.60 2.48 -0.88; O 2.72 0.64 1.31; O -0.09 1.24 -2.87; O -1.35 -1.41 -2.46; O 1.94 -0.96 -2.31; In 0.40 -2.46 -2.21; O 0.42 2.76 1.83; In -1.79 2.23 1.78"}, "cell's_gap_eV": {"r²SCAN": 1.07, "HSE06": 2.01, "DD-PBE0": 2.74, "HISS": 2.92, "HSE06, relaxed": 2.08}, "calculated_static_permittivity_in_the_correction": 15.8, "charges": [{"charge": "+2", "starting_structures": "29, of which 1 went to another place or bonding", "film's_change": {"furthest_move": "In by 1.65 Å", "move_over_0.5_Å": "3 In", "bonds_broken": "3 In–O", "bonds_made": "3 In–O"}, "atoms_within_3.5_Å_xyz": "In -1.92 0.49 -1.62; In 2.22 0.84 -0.96; O 2.44 0.50 1.06; In 1.02 0.50 2.53; O -2.06 2.11 -0.37; O -0.55 -2.95 -0.39; O -0.23 1.20 -2.78; O -2.95 -0.76 -0.07; O 1.11 -1.71 2.28; O 0.20 2.41 1.89; O 1.94 -0.85 -2.21; O -1.31 -1.33 -2.44; O 1.33 2.70 -0.75; O -1.45 0.20 2.74; In 0.45 -2.44 -2.25; In -1.90 2.15 1.82", "formation_energy_eV": {"r²SCAN": 2.29, "HSE06": 2.3, "DD-PBE0": 2.96, "HISS": 3.35, "HSE06, relaxed": 2.35}, "of_which_the_images'_correction_in_r²SCAN_eV": 0.33}, {"charge": "+1", "starting_structures": "5, of which 5 gave electrons to the conduction band", "no_form": "r²SCAN found none here, and the hybrids weren't tried."}, {"charge": "0", "starting_structures": "34, of which 19 gave electrons to the conduction band", "trapped_electrons": {"of_the_highest_filled_level": "In with 4 O has 23% (and gains 0.69 e), In with 5 O has 12% (and gains 0.38 e)", "closest_of_those_metals": "In–In at 2.96 Å, against 3.65 in the perfect film"}, "film's_change": {"furthest_move": "In by 1.60 Å", "move_over_0.5_Å": "2 In and 1 O", "bonds_broken": "3 In–O", "bonds_made": "2 In–O"}, "atoms_within_3.5_Å_xyz": "In -1.01 0.30 -0.97; In 1.93 0.37 -0.64; In 0.98 0.43 2.69; O 2.51 0.67 1.34; O -2.06 2.07 -0.33; O -0.42 -2.93 -0.30; O 1.50 2.46 -0.85; O -1.30 -1.32 -2.38; O -2.92 -0.73 0.00; O -1.42 0.31 2.74; O -0.24 1.22 -2.85; O 1.17 -1.75 2.30; O 1.94 -1.02 -2.35; O 0.30 2.71 1.84; In 0.40 -2.54 -2.25; In -1.87 2.23 1.83", "trapped_electrons'_Kohn–Sham_level_eV": {"r²SCAN": -0.1, "HSE06": -0.49, "DD-PBE0": -1.14, "HISS": -0.88, "HSE06, relaxed": -0.71}, "formation_energy_eV": {"r²SCAN": 3.88, "HSE06": 3.65, "DD-PBE0": 3.69, "HISS": 4.2, "HSE06, relaxed": 3.63}}], "level_(+2/0)_from_the_conduction_edge_eV": {"r²SCAN": 0.79, "HSE06": 0.68, "DD-PBE0": 0.37, "HISS": 0.42, "HSE06, relaxed": 0.64}, "stable_charge_at_the_conduction_edge,_before_any_hop": {"r²SCAN": "+2", "HSE06": "+2", "DD-PBE0": "+2", "HISS": "+2", "HSE06, relaxed": "+2"}, "those_methods_agree_on_it": true, "notes": ["At charge 0, in r²SCAN, the highest filled level lies over the conduction edge or within 0.3 eV of it, so in a larger cell the band may take its electrons.", "At charge 0, r²SCAN's search found a way under 0.2 eV high on which it gives electrons to the conduction band."], "note_on_the_runs": "A run of rough relaxations has up to four, with the time of all and the steps of the longest.", "run_times": ["rough r²SCAN relaxations of a search, in our DFT code, 37 runs (154 to 155 atoms): 104 to 1,472 s each on 4 vCPUs (AMD EPYC, Intel Xeon).", "relaxations with a learned potential, and not DFT, 2 runs (154 atoms): 7 s each on one shared H100.", "r²SCAN relaxation and single point, in our DFT code, 3 runs (154 to 155 atoms): 181 to 315 s each on 8 vCPUs (AMD EPYC, Intel Xeon).", "single points in HSE06, DD-PBE0, HISS, with the search for lower states, in our DFT code, 3 runs (154 to 155 atoms): 36 to 42 s each on one H100.", "HSE06 relaxation and single point, in our DFT code, 3 runs (154 to 155 atoms): 23 to 47 s each on one H100.", "the molecule O₂ in each method, in our DFT code (2 atoms): 59 s on one H200.", "r²SCAN force constants by finite differences, in our DFT code (155 atoms): 356 s on 8 vCPUs (Intel Xeon).", "single points in r²SCAN, HSE06, DD-PBE0, HISS, with the search for lower states, in our DFT code (155 atoms): 105 s on one H100.", "single points in HSE06, with the search for lower states, in our DFT code (155 atoms): 33 s on one H100."]}